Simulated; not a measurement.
{"formula": "Ag2RhV2S6", "space_group": "P-1", "property": "band gap", "method": {"name": "HSE06, without phonons or spin–orbit coupling", "program": "dft", "known_error": "In our tests on 44 magnetic insulators of 3d metals, HSE06 missed the measured gap, mostly an edge of absorption, by 0.7 eV on average, and was usually too wide."}, "notes": ["Whether the gap is direct is judged in the zone of the magnetic cell, which is twice as large as the crystal's primitive cell and folds its bands.", "HSE06 can open a false gap in a magnetic chalcogenide, pnictide or intermetallic compound of V, Cr, Fe, Co or Ni that is really a metal, or make a real gap far too wide: in one of our tests three times the measured one.", "The remaining notes are on the crystal's structure and ground state.", "r²SCAN can choose the wrong magnetic order, or give one to a crystal that really has none."], "caution": "The crystal's structure or ground state is in some doubt; see the notes after the results.", "values": {"band_gap_eV": 1.65, "gap_type": "indirect", "least_direct_gap_eV": 1.73}, "structure": {"cell": {"a": 5.783, "b": 5.862, "c": 7.416, "alpha": 77.59, "beta": 86.8, "gamma": 63.38}, "sites": [["Ag", "2i", 0.3134, 0.844, 0.5082], ["Rh", "1a", 0, 0, 0], ["V", "2i", 0.2836, 0.3341, 0.9956], ["S", "2i", 0.0298, 0.6026, 0.2047], ["S", "2i", 0.3247, 0.7204, 0.8338], ["S", "2i", 0.3578, 0.9326, 0.1849]], "relaxed_in": "r²SCAN", "starting_structure": "a calculated one from the Alexandria database"}, "ground_state": {"method": "r²SCAN", "program": "dft", "energy_above_hull_meV_per_atom": 21, "band_gap_eV": 0.81, "magnetic_order": "antiferromagnetic"}, "notes_on_the_results": {"notes": ["The remaining notes are on the crystal's structure and ground state.", "The crystal's relaxation began in space group C2/m with 11 atoms in the primitive cell, and didn't keep that symmetry.", "Against the structure on which the magnetic orders were first compared, the lowest one's relaxation strains the crystal by up to 4.3% and shifts atoms by up to 0.15 Å."]}, "run_times": {"this_property": ["HSE06 single point with band energies (22 atoms, 24 k-points, bands at 8 k-points, spin-polarised): 49 s on 32 vCPUs (AMD EPYC)."]}}